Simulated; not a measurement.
{"formula": "BaCuSb", "space_group": "P6_3/mmc", "property": "vacancy", "of": {"defect": "Sb vacancy", "ends_as": "Cu on Sb's site beside a vacancy of Cu", "charge": 0}, "method": {"name": "r²SCAN+rVV10 supercell, relaxed in a fixed cell", "program": "dft", "known_error": "In 25 pure metals the vacancy's energy was 0.3 eV from the measured one on average and up to 1.1 eV off; no alloy or metallic compound was checked, and of magnetic compounds only two oxides, whose O vacancies were 0.3 and 0.9 eV too high."}, "notes": ["It is in a supercell of 54 atoms that repeats every 9.5 Å.", "In the compound the chemical potential of Sb is at most its element's, and wherever it is lower, the vacancy costs less by as much.", "The values leave out spin–orbit coupling."], "caution": "The crystal's structure or ground state is in some doubt; see the notes after the results.", "values": {"formation_energy_with_its_atom_put_in_its_element_eV": 3.28, "the_same_with_no_atom_moved_eV": 4.21, "element_as": "rhombohedral Sb (space group R-3m)", "change_of_net_moment_muB": 0.0}, "structure": {"cell": {"a": 4.572, "c": 9.517}, "sites": [["Ba", "2a", 0, 0, 0], ["Cu", "2c", "1/3", "2/3", 0.25], ["Sb", "2d", "1/3", "2/3", 0.75]], "relaxed_in": "r²SCAN+rVV10", "starting_structure": "a calculated one from the Materials Project"}, "ground_state": {"method": "r²SCAN+rVV10", "program": "dft", "energy_above_hull_meV_per_atom": 0, "magnetic_order": "none"}, "notes_on_the_results": {"notes": ["Relaxing moves the nearest atoms: 3 Cu by 0.01 to 2.20 Å inwards. That counts only the distance from the site, and the whole move is up to 3.08 Å. One Cu atom moves into the empty site and leaves its own, so the defect is an antisite beside a vacancy of Cu. The distances that shorten by 0.4 Å or more, to under 3.6 Å, are 2 Ba–Cu from 5.79 to 3.20 Å and 2 Cu–Cu from 4.57 to 2.44 Å.", "A learned potential (PET-OMat) gave DFT its first guess. It also pushed the atoms around this vacancy to look for other minima, and the lowest that it reached in that way led DFT to the same energy as another starting structure. The potential also relaxed nearby atoms of other elements into the empty site. Only its lowest result was a further starting structure for DFT, with one Cu moved in from 2.6 Å away. That led to the lowest form. A form with the site still empty could persist behind a barrier, which wasn't calculated. Such a search can miss a still lower form. Also relaxed: the same site from its first guess, 0.78 eV higher (its largest move is Cu's 0.24 Å).", "The remaining notes are on the crystal's structure and ground state.", "The ground state's bands, in r²SCAN+rVV10, touch or overlap only slightly, and that functional can close a real gap."]}, "run_times": {"this_property": ["The learned potential PET-OMat, relaxations of a supercell with a vacancy (53 atoms, 1 defect position): 25 s on 16 vCPUs (AMD EPYC).", "r²SCAN+rVV10 relaxation in a fixed cell, 2 runs (53 atoms, 12 k-points): 38 s (5 steps) and 82 s (8 steps) on 16 vCPUs (AMD EPYC).", "r²SCAN+rVV10 single point, 6 runs (53 atoms): from 26 s (12 k-points) to 1.9 min (12 k-points, spin-polarised) on 16 vCPUs, summing to 7.0 min.", "r²SCAN+rVV10 single point, 2 runs (6 atoms): 7 s (108 k-points) and 19 s (1,350 k-points) on 4 vCPUs (AMD EPYC).", "r²SCAN+rVV10 relaxation in a fixed cell, 2 runs (12 k-points, 4 steps): 6.3 min (53 atoms) and 11 min (54 atoms) on 4 vCPUs (Intel Xeon).", "r²SCAN+rVV10 single point, 2 runs (53 atoms, 12 k-points, spin-polarised): 6.0 to 6.9 min each on 4 vCPUs (Intel Xeon).", "r²SCAN+rVV10 single point (53 atoms, 150 k-points): 6.6 min on 16 vCPUs (Intel Xeon).", "Together these used 6.3 vCPU-hours.", "Its runs, timed or not, include those on the perfect crystal, but not any shared ones behind its element's energy.", "Besides those, the learned potential PET-OMat, relaxations with an atom of another element moved into the empty site: 6 min on 16 vCPUs (AMD EPYC), for 64 vacancies at once."]}}